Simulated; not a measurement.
{"formula": "HfRuTe", "space_group": "F-43m", "property": "spin–orbit splittings at the band edges", "method": {"name": "r²SCAN with spin–orbit coupling", "program": "dft", "known_error": "In our tests on 11 semiconductors with no atom heavier than tellurium, r²SCAN's split-off energies were typically 5% under the measured ones (in Carrier and Wei, arXiv:cond-mat/0403409), while its gaps are usually too narrow, and its spin splittings have had only one test against measurement (Sakano et al., arXiv:1205.3005)."}, "notes": ["The bands, and so the gap, were made self-consistent with spin–orbit coupling, with no atom moved.", "Coordinates of k are in the reciprocal axes of the conventional cell."], "caution": "The crystal's structure or ground state is in some doubt; see the notes after the results.", "structure": {"cell": {"a": 6.261}, "sites": [["Hf", "4a", 0, 0, 0], ["Ru", "4c", 0.25, 0.25, 0.25], ["Te", "4b", 0.5, 0.5, 0.5]], "relaxed_in": "r²SCAN", "starting_structure": "a calculated one from the Alexandria database"}, "values": {"r²SCAN_gap_without_the_coupling_eV": 0.49, "r²SCAN_gap_with_the_coupling_eV": 0.48, "valence_top_at": "near k = (0.01, 0.01, 0.01)", "conduction_bottom_at": "Γ", "valence_split_off_energy_eV": 0.064, "valence_spin_splitting_meV": 9, "conduction_spin_splitting_meV": 0, "conduction_spin_splitting_coefficient_α_eV_Å": "under 0.05"}, "ground_state": {"method": "r²SCAN", "program": "dft", "energy_above_hull_meV_per_atom": 65, "magnetic_order": "none"}, "notes_on_the_results": {"notes": ["Without the coupling, the valence edge at Γ is a threefold level. With it, the edge there is fourfold, counting spins, and a twofold level lies 64 meV lower, which is the split-off energy.", "Without the coupling, the conduction edge isn't a threefold level that lies clear of the other bands, so it gets no split-off energy.", "Spins at the valence edge: the band's two branches lie 9.1 meV apart. The edge lies 0.024 Å⁻¹ from Γ, where time reversal makes them meet, and 2.5 meV higher than the band there. At Γ the level is fourfold, or nearly, so no one linear coefficient describes it. In the directions that were tried, a step of 0.004 Å⁻¹ parts the two levels nearest the gap as an α of up to 0.10 eV Å would, which doesn't count.", "Spins at the conduction edge: the band's two branches lie within 1 meV of each other. Near Γ they have no splitting that is linear in k, or one with a coefficient under 0.05 eV Å.", "The remaining notes are on the crystal's structure and ground state.", "In r²SCAN, a gap as narrow as this crystal's is often half the real one, or less."]}, "run_times": {"this_property": ["r²SCAN+SOC single point with band energies (3 atoms, 6×6×6 k-mesh, with a search for the band edges over many further k-points): 15 s on 4 vCPUs (AMD EPYC)."]}}